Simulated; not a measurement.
{"formula": "Hf4CuC2", "space_group": "Cmcm", "property": "plasma frequency and Fermi velocity", "method": {"name": "r²SCAN", "program": "The DFT code and BoltzTraP2 26.3.1", "known_error": "In our tests on 28 metals, its plasma frequencies missed the measured ones by 13% in the median and were mostly too high, most of all in the magnets Fe and FeSn, at 1.7 and 2.6 times the measured."}, "notes": ["BoltzTraP2 interpolated the bands from 1188 irreducible k-points. The sums over the Fermi surface are at 300 K, without spin–orbit coupling. The plasma frequency is Drude's, unscreened. All electrons are taken to have one mean free path λ, which isn't calculated. Correlations that make electrons heavier are left out."], "structure": {"cell": {"a": 3.334, "b": 11.046, "c": 11.67}, "sites": [["Hf", "4a", 0, 0, 0], ["Hf", "4c", 0, 0.4327, 0.25], ["Hf", "8f", 0, 0.2643, 0.6099], ["Cu", "4c", 0, 0.1137, 0.25], ["C", "8f", 0, 0.3639, 0.059]], "relaxed_in": "r²SCAN", "starting_structure": "a calculated one from the Alexandria database"}, "values": {"plasma_frequency_eV": 2.84, "rms_fermi_velocity_1e5_m_per_s": 3.37, "resistivity_times_mean_free_path_1e-16_ohm_m2": 22.3, "lowest_plasma_frequency_eV": 2.06, "highest_plasma_frequency_eV": 3.89, "resistivity_times_mean_free_path_along_best_axis_1e-16_ohm_m2": 12.7, "resistivity_times_mean_free_path_along_worst_axis_1e-16_ohm_m2": 40.6}, "ground_state": {"method": "r²SCAN", "program": "dft", "energy_above_hull_meV_per_atom": 28, "magnetic_order": "none"}, "notes_on_the_results": {"notes": ["The plasma frequency is 3.89 eV along a, 2.18 along c and 2.06 along b, with a root mean square of 2.84. On their own k-mesh, these sums have 0.42 states per eV and atom at the Fermi level.", "The resistivity times λ is 12.7 × 10⁻¹⁶ Ω m² along a, 32.5 along c and 40.6 along b, with a harmonic mean of 22.3."]}, "run_times": {"this_property": ["r²SCAN single point with band energies, 7 runs (14 atoms, 216 k-points): from 22 s (bands at 90 k-points) to 92 s (bands at 320 k-points) on 16 vCPUs (Intel Xeon), summing to 6.2 min.", "BoltzTraP2, band interpolation and Boltzmann transport, 4 runs (14 atoms, 8 bands): from 2 s (90 irreducible k-points) to 9 s (1,188 irreducible k-points) on 4 vCPUs (AMD EPYC), summing to 17 s.", "Together these used 1.7 vCPU-hours."]}}